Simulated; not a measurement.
{"formula": "CaZnGe2O6", "space_group": "C2/c", "property": "point defect", "of": {"defect": "Al on Zn's site"}, "method": {"name": "HSE06 supercell at one k-point, with the atoms held where r²SCAN left them after a search in PBEsol, and corrected for its size", "program": "VASP 6.6.1, with our DFT code for the band gap and the permittivities, and pydefect 0.10.1 for the correction"}, "notes": ["Charges from +1 to −1 were calculated, in a supercell of 80 atoms whose images lie 10.2 Å apart. There, at one mean-value k-point, away from Γ, VASP relaxed eleven defect structures with PBEsol, and then, with r²SCAN, the best at each charge that the defect held. A relaxation stops, often at its first step in the second functional, once it is predicted to gain under 4 meV more in the first or 8 meV in the second, and that gain is counted. One that runs out of steps may have up to 50 meV left. The size correction (after Kumagai and Oba) uses a static permittivity of 9.9 to 10.4 by axis.", "Only the nearest neighbours are listed, so longer bonds may be left out.", "The remaining notes are on the crystal's structure and ground state.", "The gap in r²SCAN is typically 20 to 30% too narrow, by our tests."], "caution": "Some of these results are doubtful; see the notes after them.", "values": {"host_band_gap_eV": 4.5, "stable_charges": null, "transition_levels": [{"charges": "+1/-1", "above_valence_band_eV": null, "below_conduction_band_eV": null}]}, "structure": {"cell": {"a": 10.173, "b": 8.958, "c": 5.434, "beta": 105.26}, "sites": [["Ca", "4e", 0, 0.1956, 0.25], ["Zn", "4e", 0, 0.5916, 0.25], ["Ge", "8f", 0.2157, 0.0986, 0.7732], ["O", "8f", 0.1085, 0.4076, 0.1343], ["O", "8f", 0.1372, 0.2631, 0.6564], ["O", "8f", 0.1413, 0.0294, 0.0153]], "relaxed_in": "r²SCAN", "starting_structure": "a measured one from the Crystallography Open Database"}, "ground_state": {"method": "r²SCAN", "program": "our DFT code", "energy_above_hull_meV_per_atom": 10, "magnetic_order": "none"}, "notes_on_the_results": {"notes": ["VASP then ran HSE06 on three of the defect's structures and on the perfect cell, with the atoms held. Those are the states that were stable in r²SCAN or might become so, and the hybrid hasn't tested any other charge. The valence-band top is the perfect cell's highest level, moved by r²SCAN's step from its k-point to the true top, and the gap of 4.5 eV is HSE06's by our DFT code.", "The study in r²SCAN has these doubts. At a charge of −1, but for the move of the conduction-band bottom to HSE06's, electrons are bound hardly more deeply than in the perfect crystal, if at all, and may lie on the host. So that charge isn't counted. Whether a charge more negative than +1 is stable isn't known, since that turns on an energy that this method can't give. The hybrid ran only on its structures, so a level beside a charge of −1 isn't settled here either.", "As the Fermi level rises through the gap, the defect's charge seems to go from +1 to −1. (+1/−1) isn't settled, and came out 4.37 eV above the valence-band top and 0.13 eV below the conduction-band bottom. It takes more than one electron at once, but there the charge 0 lies 0.09 eV higher by a hydrogen-like estimate, so near that a negative U isn't shown.", "Counting from the valence-band top, the study from r²SCAN's energies, in the same gap, has (+1/−1) at 4.28 eV. Not all of that study's levels are settled.", "At a charge of +1, it has 6 O at 1.90 to 1.99 Å, where Zn had 6 O at 2.07 to 2.17 Å. At a charge of −1, it has 6 O at 1.83 to 2.02 Å, where Zn had 6 O at 2.07 to 2.17 Å.", "At a charge of −1 the extra electrons spread widely from each of the search's usual starting structures that settled in PBEsol, whose conduction band lies too low. So four distorted starting structures were relaxed again at a k-point where that band lies 0.84 eV higher. The lowest structure that kept those electrons localised was relaxed in r²SCAN at the usual k-point, and kept them there too.", "HSE06 often makes so wide a gap too narrow, by a few tenths of an eV or, in the widest, by over 2 eV, so levels may lie further from one edge or both than is given, and one just inside the true gap may be missed."], "on_the_method": {"known_error": "Twenty donors' levels were 0.13 eV from measured ones on average, but the eight deeper than 0.1 eV were 0.3 off and the worst 1.2."}}, "run_times": {"this_property": ["Our DFT code, r²SCAN single point (20 atoms, 45 k-points): 20 s on 4 vCPUs (Intel Xeon Platinum 8488C).", "Our DFT code, HSE06 single point with band energies (20 atoms, 30 k-points, bands at 1 k-point): 74 s on 16 vCPUs (Intel Xeon).", "Our DFT code, r²SCAN single point with band energies (20 atoms, 90 k-points, bands at 4 k-points): 11 s on 4 vCPUs (AMD EPYC).", "Our DFT code, r²SCAN DFPT Γ-point phonons, permittivity and Born charges with their ground state (20 atoms, 45 k-points, further k-points of its own for the field's response): 44 s on 16 vCPUs (AMD EPYC).", "pydefect, finite-size charge corrections, 20 runs: 1 to 3 s each on 4 vCPUs, summing to 44 s.", "Its runs, timed or not, include those on the perfect crystal, and the semilocal search for the defect's structures."]}}